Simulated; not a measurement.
{"formula": "NaCaCeBr6", "space_group": "P-31c", "property": "band gap", "method": {"name": "HSE06, without phonons or spin–orbit coupling", "program": "dft", "known_error": "We have no test on such magnets, and in our tests on 44 magnetic insulators of 3d metals HSE06 missed the measured gap by 0.7 eV on average."}, "notes": ["The remaining notes are on the crystal's structure and ground state.", "r²SCAN+U can choose the wrong magnetic order, or give one to a crystal that really has none."], "caution": "The crystal's structure or ground state is in some doubt; see the notes after the results.", "structure": {"cell": {"a": 7.397, "c": 13.057}, "sites": [["Na", "2b", 0, 0, 0], ["Ca", "2c", "1/3", "2/3", 0.25], ["Ce", "2d", "2/3", "1/3", 0.25], ["Br", "12i", 0.003, 0.3474, 0.1261]], "relaxed_in": "r²SCAN+U (U = 1 eV on Ce)", "starting_structure": "a calculated one from the Alexandria database"}, "values": {"band_gap_eV": 4.82, "gap_type": "direct", "valence_top_at": "M", "conduction_bottom_at": "M", "least_direct_gap_eV": 4.82, "sizes_of_the_largest_moments_within_atomic_spheres_μB": {"Ce": 0.99}}, "ground_state": {"method": "r²SCAN+U", "program": "dft", "energy_above_hull_meV_per_atom": 19, "band_gap_eV": 2.14, "magnetic_order": "ferromagnetic", "kind_of_order_is_decided_in_this_method": false}, "notes_on_the_results": {"notes": ["Both edges belong to the majority spin.", "The remaining notes are on the crystal's structure and ground state.", "The magnetic order is undecided, since the lowest states are too close to rank with confidence. The spins lie 7.4 Å or more apart and hardly couple, so they would be paramagnetic at all but the lowest temperatures."]}, "run_times": {"this_property": ["HSE06 single point with band energies (18 atoms, 18 k-points, bands at 2 k-points, spin-polarised): 5.3 min on 16 vCPUs (Intel Xeon)."]}}